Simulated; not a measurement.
{"formula": "BaSiP2", "space_group": "C2/c", "property": "lattice thermal conductivity", "of": {"temperature_K": 600}, "method": {"name": "the phonons' Boltzmann equation with three-phonon, four-phonon and isotope scattering, and wave-like tunnelling between branches, on forces from r²SCAN+rVV10", "program": "The DFT code, phono3py 4.13 and FourPhonon 1.3, with our own scripts for the force constants", "known_error": "In our tests near 300 K, some in PBEsol, crystals that were too anharmonic for this method or had imaginary modes came out at 0.3 to 4 times the measured value."}, "notes": ["The crystal is taken as perfectly ordered, and any mixing of its elements on one kind of site, as in a solid solution, would usually lower the conductivity, and greatly if their masses differ widely.", "An element's sites are numbered in the order in which the structure lists them.", "Wavevectors q are in the reciprocal axes of the conventional cell."], "caution": "Some of these results are doubtful; see the notes after them.", "structure": {"cell": {"a": 10.402, "b": 10.402, "c": 14.737, "beta": 100.17}, "sites": [["Ba", "8f", 0.0362, 0.1872, 0.3944], ["Ba", "8f", 0.2148, 0.4379, 0.1097], ["Si", "8f", 0.1029, 0.1887, 0.6666], ["Si", "8f", 0.1446, 0.4362, 0.8334], ["P", "4e", 0, 0.4313, 0.25], ["P", "4e", 0, 0.9436, 0.25], ["P", "8f", 0.0442, 0.3128, 0.9275], ["P", "8f", 0.2065, 0.0623, 0.5754], ["P", "8f", 0.2438, 0.1878, 0.2498]], "relaxed_in": "r²SCAN+rVV10", "starting_structure": "a calculated one from the Alexandria database"}, "values": {"conductivity_W_per_m_K": null}, "ground_state": {"method": "r²SCAN+rVV10", "program": "dft", "energy_above_hull_meV_per_atom": 0, "magnetic_order": "none"}, "notes_on_the_results": {"notes": ["The conductivity isn't settled, since at 600 K the calculated widths of its phonons are on average 8.4% of their frequencies, and we trust this perturbation theory only up to 8%. Without four-phonon scattering, whose calculated rates are unsure once they are so high, the mean width would be 5.4%. The fitted force constants give no imaginary phonon.", "The solution itself came to 0.65 W/(m K), as a mean over directions. That and the figures below may be far off, and count as no values. In our tests, crystals that were too anharmonic mostly came out at 0.4 to 0.9 times their measured conductivities, but CuI at 4 times. The force constants were fitted to the forces in 70 randomly displaced supercells, with Born charges found by perturbation theory with r²SCAN.", "By direction, the solution came to 0.78 W/(m K) along a, 0.78 along b and 0.42 along c, and its principal values are 0.40, 0.78 and 0.78. The lowest lies 1° from the normal to a and b.", "The heat capacity is 1.63 MJ/(m³ K). In displacements as large as classical thermal motion's, the cubic forces are 24% of the harmonic ones. The strongest bonds set that figure, which says little of a loosely held atom. Over all the modes, most of which carry little heat, the phonons' widths are on average 8.4% of their frequencies, and would be 5.4% without four-phonon scattering. Four-phonon collisions make 27% of the scattering of those that carry the heat.", "Half of the heat is carried by phonons below 51 cm⁻¹, and nine tenths below 416, in a spectrum that reaches 508 and whose widest gap runs from 288 to 337. Half is carried by free paths of over 2.4 nm, in modes that hold 1.0% of the heat capacity. Half is carried by phonons that are faster than 2.2 km/s, and half by those that live longer than 1.6 ps. These medians follow whichever modes still carry the heat, so more scattering can raise them.", "By frequency, in steps of 50 cm⁻¹ from zero, the shares of the heat are 50, 13, 5, 8, 8, 4, 2, 2, 2 and 8%. By branch, counted from the lowest at each wavevector, the first 6 carry 27, 17, 4, 0, 1 and 0%, and the other 90 together 52%.", "These are the 8 modes with the largest shares of the heat on this mesh of 150 wavevectors, each with its number of equivalent wavevectors, its frequency, speed and lifetime, and their joint share: branch 1 at q = (0, 1/5, 0), ×2, 18 cm⁻¹, 2.8 km/s, 23 ps, 5.6%; branch 1 at q = (1/5, 0, 0), ×2, 19 cm⁻¹, 2.9 km/s, 18 ps, 4.6%; branch 2 at q = (0, 0, 1/3), ×2, 22 cm⁻¹, 2.3 km/s, 16 ps, 3.5%; branch 1 at q = (0, 1/5, 1/3), ×4, 27 cm⁻¹, 2.5 km/s, 8.9 ps, 3.4%; branch 1 at q = (0, 0, 1/3), ×2, 21 cm⁻¹, 2.3 km/s, 15 ps, 3.1%; branch 1 at q = (1/5, 0, −1/3), ×2, 25 cm⁻¹, 2.5 km/s, 11 ps, 2.4%; branch 2 at q = (0, 1/5, 0), ×2, 22 cm⁻¹, 3.1 km/s, 7.6 ps, 2.2%; branch 3 at q = (0, 1/5, 0), ×2, 30 cm⁻¹, 4.5 km/s, 3.5 ps, 2.2%. The modes nearest Γ also stand for the longer waves that the mesh misses, so their shares, and those of the lowest frequencies, depend on the mesh. The four-phonon rates are sampled at random, so the lifetime and share of a mode that is scattered mostly that way can be far off.", "It would be 38% higher without four-phonon scattering, the same with one isotope of each element, and the same by relaxation times, which treat every collision as resisting the flow. Tunnelling between modes gives 40% of it, or 0.26 W/(m K), which is left out of the shares of the heat above. Our own correction for the longest sound waves, which phono3py's mesh samples poorly, gives 10% of the conductivity. In grains of 100 nm, whose walls scatter every phonon, it is 0.60 W/(m K), or 92% as much. That includes 0.26 W/(m K) of tunnelling, which was calculated again with the walls' scattering added to the modes' widths. Of the heat in those grains, tunnelling aside, half is carried below 71 cm⁻¹ and nine tenths below 440, and the lowest three branches carry 40%. With tunnelling, the conductivity within such a grain is 0.73 W/(m K) along a, 0.72 along b and 0.37 along c. Tunnelling isn't calculated again for the mean values without four-phonon scattering and with one isotope of each element, but is held at 0.26 W/(m K).", "By the fitted force constants, the lowest optical mode at Γ is 41 cm⁻¹, with 90% of its kinetic energy on Ba (63% on Ba2 and 27% on Ba1); and the lowest mode of the waves that double the cell, at q = (0, 0, 1/2), is 27 cm⁻¹, with 66% of its kinetic energy on Ba (38% on Ba2 and 28% on Ba1), 23% on P and 11% on Si. Under 40 cm⁻¹ the fit can be off by tens of cm⁻¹, and can hide a weak instability. A mode can be low because its atoms are heavy, so these shares needn't show which atom is held most loosely.", "At 600 K its phonons are strongly damped. Heat then also shifts their frequencies, which is left out, and can change the value by a third or more.", "A separate calculation of its harmonic spectrum, by frozen waves, found no imaginary mode at its own wavevectors.", "The remaining notes are on the crystal's structure and ground state.", "An estimate puts this formula's other structure higher. It rests on a stored DFT result in the DFT code's r²SCAN, shifted by a fit to the scale of the DFT code's r²SCAN+rVV10. Only the shift depends on a structure that a learned potential relaxed.", "At its size, the gap in r²SCAN+rVV10 is typically 20 to 40% too narrow, by our tests, and can be under half the real one."]}, "run_times": {"this_property": ["Drawing of randomly displaced supercells: 3 s on 4 vCPUs (Intel Xeon).", "r²SCAN+rVV10 single point, 27 runs: from 19 s (96 atoms, 4 k-points) to 1.8 min (160 atoms, 8 k-points) on 16 vCPUs, summing to 20 min.", "r²SCAN+rVV10 single point, 6 runs: from 3 s (160 atoms, 1 k-point) to 5 s (160 atoms, 6 k-points) on one H100 GPU, summing to 22 s.", "r²SCAN+rVV10 single point, 41 runs: from 22 s (96 atoms, 2 k-points) to 3.3 min (128 atoms, 4 k-points) on 4 vCPUs, summing to 48 min.", "r²SCAN DFPT permittivity and Born charges with their ground state (32 atoms, 30 k-points, further k-points of its own for the field's response): 1.8 min on 16 vCPUs (AMD EPYC).", "phono3py and FourPhonon, phonon Boltzmann transport with three-phonon scattering and randomly sampled four-phonon processes, after a fit of force constants to given forces (32 atoms, 150 three-phonon q-points): 13 min on 16 vCPUs (AMD EPYC).", "Together these used 12 vCPU-hours and 22 s of an H100."]}}